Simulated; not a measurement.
{"formula": "PdSnS4", "space_group": "P2/m", "property": "band gap", "method": {"name": "HSE06, without phonons or spin–orbit coupling, but for the values that name the coupling", "program": "dft", "known_error": "In our tests on nine compounds of Pd, Pt or Ir without moments, none an oxide, fluoride or chloride, HSE06 missed the measured gap by 0.3 eV on average, either way."}, "notes": ["HSE06's band edges were sought on its k-mesh, at points where the ground state's bands lie at or near their edges, and where its own levels pointed to a narrower gap. So a place that symmetry doesn't fix is usually taken from those bands, and is only rough.", "The change that spin–orbit coupling makes to the gap is from HSE06 made self-consistent with it.", "Coordinates of k are in the reciprocal axes of the conventional cell."], "structure": {"cell": {"a": 6.178, "b": 3.593, "c": 6.079, "beta": 108.07}, "sites": [["Pd", "1a", 0, 0, 0], ["Sn", "1e", 0.5, 0.5, 0], ["S", "2m", 0.2414, 0, 0.7563], ["S", "2n", 0.2165, 0.5, 0.2279]], "relaxed_in": "r²SCAN+rVV10", "starting_structure": "a calculated one from the Alexandria database"}, "values": {"band_gap_eV": 1.01, "gap_type": "indirect", "valence_top_at": "near k = (0.17, 0.05, −0.05)", "conduction_bottom_at": "near k = (0.26, 0.26, 0.25)", "least_direct_gap_eV": 1.47, "least_direct_gap_at": "near k = (0.31, 0.24, 0.26)", "band_gap_with_spin_orbit_eV": 1.01, "least_direct_gap_with_spin_orbit_eV": 1.48}, "ground_state": {"method": "r²SCAN+rVV10", "program": "dft", "energy_above_hull_meV_per_atom": 54, "band_gap_eV": 0.49, "band_gap_with_spin_orbit_eV": 0.5, "magnetic_order": "none"}, "run_times": {"this_property": ["HSE06 single point with band energies, 2 runs (6 atoms, bands at 3 k-points): 9 s (45 k-points) and 17 s (128 k-points) on 16 vCPUs (AMD EPYC).", "HSE06+SOC single point with band energies (6 atoms, 45 k-points, bands at 3 k-points): 24 s on 16 vCPUs (AMD EPYC).", "Together these used 13 vCPU-minutes."]}}